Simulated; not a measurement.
{"material": "Al₃Sc(111) on Ti-ended PbTiO₃(100) (tetragonal perovskite structure)", "family": "metal films on ceramics with which they would react", "design": {"metal": "Al3Sc(111)", "substrate": "PbTiO3(100):Ti"}, "interface": "Al₃Sc(111) on Ti-ended PbTiO₃(100) (tetragonal perovskite structure)", "metal_structure": "L1₂", "model": "A clean film on a clean face, at 0 K. It is strained to a common cell with at least six of its atoms to a layer, and never to a smaller one or a multiple of that, even where the two lattices match, so it usually meets the face at many different sites. The work of adhesion is the work to part them, or twice the metal's surface energy if that is less. The contact angle follows from it by the Young–Dupré equation.", "method": "r²SCAN+rVV10 with PAW at 450 eV, in the DFT code. The learned potential PET-MAD searched for the face's reconstruction and the film's placing, and DFT relaxed the lowest that it found, with the ceramic's lower half held and the film's outer layers rigid. There is no dipole correction. Each material's crystal and surface energy, and an insulator's band edges, were calculated once beforehand, and aren't among this design's timed runs.", "check_against_measurements": {"summary": "This method failed its check. On 45 pairs that would react, changes in the work of adhesion were 1.3 J/m² from those of liquid drops, mostly read at second hand, where 0.45 was allowed and predicting none gives 0.94. Under half of the large changes had the right sign. The drops' works were divided by 0.78, for temperature. A real drop lies on the products of its reaction, while this film lies on the unreacted crystal. The angle was not scored, and the height and any barrier are unchecked.", "properties": {}}, "warnings": ["This face's ending names its highest atoms, or an ionic crystal's highest cation, which needn't make up its whole outer plane.", "A barrier below about 1 eV may be no barrier at all, since r²SCAN's Fermi level stops near its own conduction edge, which lies up to 0.8 eV below HSE06's.", "There is no Hubbard U, and no spin unless the metal is a magnet, so electrons that pass to the oxide's cations are poorly described.", "There is no spin–orbit coupling, which weakens the bonds of metallic bismuth, and lowers the conduction edge of a compound of lead or bismuth.", "The film is perfectly ordered, and none of its elements is let gather at a face. Its contact angle is only formal."], "work_of_adhesion_J_per_m2": 1.34, "work_to_part_J_per_m2": 1.34, "work_to_part_before_sides_relax_J_per_m2": 2.63, "work_to_part_by_PET_MAD_J_per_m2": 1.07, "given_back_as_sides_relax_J_per_m2": {"film": 0.3, "ceramic": 0.99}, "contact_angle_degrees": 96, "metal_surface_energy_J_per_m2": 1.5, "ceramic_surface_energy_mean_of_both_faces_J_per_m2": 1.07, "first_layer_above_highest_ceramic_atom_angstrom": 1.51, "first_layer_to_nearest_ceramic_atom": {"Al–Ti": {"least_angstrom": 2.71, "mean_angstrom": 2.95, "film_atoms": 12, "film_atoms_near_the_least": 10, "near_means_within_angstrom": 0.35}, "Al–O": {"least_angstrom": 1.83, "mean_angstrom": 2.51, "film_atoms": 12, "film_atoms_near_the_least": 6, "near_means_within_angstrom": 0.35}, "Al–Pb": {"least_angstrom": 4.28, "mean_angstrom": 4.75, "film_atoms": 12, "film_atoms_near_the_least": 4, "near_means_within_angstrom": 0.35}, "Sc–Ti": {"least_angstrom": 2.85, "mean_angstrom": 2.96, "film_atoms": 4, "film_atoms_near_the_least": 4, "near_means_within_angstrom": 0.35}, "Sc–O": {"least_angstrom": 2.16, "mean_angstrom": 2.18, "film_atoms": 4, "film_atoms_near_the_least": 4, "near_means_within_angstrom": 0.35}, "Sc–Pb": {"least_angstrom": 4.17, "mean_angstrom": 4.45, "film_atoms": 4, "film_atoms_near_the_least": 2, "near_means_within_angstrom": 0.35}}, "in_the_top_angstrom_of_a_cell_of_the_bare_face": "2 O and 1 Ti", "area_angstrom2": 114.3, "film_principal_strains": [0.0258, -0.0335], "angle_as_laid_between_film_shortest_in_plane_bond_and_face_shortest_repeat_degrees": 10.3, "k_mesh": [5, 2, 1], "electron_barrier_with_HSE06_edges_eV": 0.27, "ceramic_HSE06_gap_on_its_mesh_eV": 2.93, "barrier_range_over_the_middle_atoms_eV": 0.4, "barrier_definition": "The bulk's HSE06 conduction edge, lined up on the electrostatic potential at the slab's middle atoms, less the slab's r²SCAN+rVV10 Fermi level. The range is the span of those atoms' line-ups. That span is between single sites of a thin, relaxed slab, and isn't the mean's error. In 173 test designs the innermost atoms alone moved the mean by at most about 0.25 eV.", "bulk_HSE06_and_r2SCAN_edges_seconds_on_16_CPUs": 9, "crystals": ["PbTiO₃ is indexed in P4mm, with a = 3.874 Å, c = 4.215 Å, as DFT relaxed it. It started from the Crystallography Open Database's entry 2107521, which PET-MAD relaxed first.", "Al₃Sc is indexed in Pm-3m, with a = 4.079 Å, as DFT relaxed it. It started from the Materials Project's entry mp-2121, which PET-MAD relaxed first."], "structure_relaxed_by_PET_MAD": {"cell_angstrom": [[3.874, 4.215, 0.0], [-15.497, 12.645, 0.0], [0.0, 0.0, 30.279]], "elements": ["Ti", "Ti", "Ti", "Ti", "Ti", "Ti", "Ti", "O", "O", "O", "O", "O", "O", "O", "O", "O", "O", "O", "O", "O", "O", "Pb", "Pb", "Pb", "Pb", "Pb", "Pb", "Pb", "O", "O", "O", "O", "O", "O", "O", "Ti", "Ti", "Ti", "Ti", "Ti", "Ti", "Ti", "O", "O", "O", "O", "O", "O", "O", "O", "O", "O", "O", "O", "O", "O", "Pb", "Pb", "Pb", "Pb", "Pb", "Pb", "Pb", "O", "O", "O", "O", "O", "O", "O", "Ti", "Ti", "Ti", "Ti", "Ti", "Ti", "Ti", "O", "O", "O", "O", "O", "O", "O", "O", "O", "O", "O", "O", "O", "O", "Pb", "Pb", "Pb", "Pb", "Pb", "Pb", "Pb", "O", "O", "O", "O", "O", "O", "O", "Al", "Al", "Al", "Al", "Al", "Al", "Al", "Al", "Al", "Al", "Al", "Al", "Sc", "Sc", "Sc", "Sc", "Al", "Al", "Al", "Al", "Al", "Al", "Al", "Al", "Al", "Al", "Al", "Al", "Sc", "Sc", "Sc", "Sc", "Al", "Al", "Al", "Al", "Al", "Al", "Al", "Al", "Al", "Al", "Al", "Al", "Sc", "Sc", "Sc", "Sc", "Al", "Al", "Al", "Al", "Al", "Al", "Al", "Al", "Al", "Al", "Al", "Al", "Sc", "Sc", "Sc", "Sc"], "positions_angstrom": [[-9.741, 10.607, 15.078], [-5.654, 6.466, 15.242], [-6.052, 10.376, 15.084], [-1.847, 2.185, 15.197], [-1.678, 6.904, 15.118], [-9.699, 15.263, 15.176], [2.058, 2.235, 15.147], [-9.803, 8.922, 15.638], [-2.009, 8.841, 14.992], [-6.256, 8.552, 15.394], [2.078, 4.631, 15.406], [-1.61, 5.209, 16.04], [-9.745, 13.609, 16.083], [-13.568, 13.089, 14.941], [-11.483, 11.339, 15.318], [-8.233, 6.534, 15.527], [-7.897, 11.108, 15.357], [0.161, 6.98, 14.997], [-3.844, 6.561, 15.332], [-11.579, 15.197, 14.942], [0.071, 2.612, 15.441], [-11.625, 12.726, 13.188], [-7.857, 8.228, 13.268], [-7.795, 12.631, 13.106], [-3.688, 4.368, 13.144], [-3.728, 8.504, 13.168], [-0.012, 0.057, 13.187], [0.074, 4.222, 13.218], [-9.666, 11.093, 13.203], [-5.957, 6.815, 13.28], [-5.955, 10.968, 13.235], [-1.756, 2.692, 13.263], [-2.021, 6.755, 13.232], [-9.482, 15.197, 13.242], [1.841, 2.708, 13.211], [-9.709, 10.684, 11.228], [-5.813, 6.519, 11.294], [-5.856, 10.635, 11.223], [-1.901, 2.302, 11.257], [-1.903, 6.509, 11.257], [-9.658, 14.927, 11.266], [1.948, 2.28, 11.262], [-9.732, 8.915, 11.316], [-1.978, 8.934, 11.372], [-5.884, 8.867, 11.27], [1.942, 4.752, 11.298], [-1.904, 4.733, 11.28], [-9.61, 13.157, 11.282], [-13.551, 13.151, 11.336], [-11.597, 11.098, 11.248], [-7.807, 6.802, 11.323], [-7.764, 11.075, 11.274], [0.02, 6.893, 11.356], [-3.893, 6.836, 11.311], [-11.602, 15.269, 11.347], [0.018, 2.677, 11.251], [-11.623, 12.622, 9.332], [-7.749, 8.407, 9.332], [-7.749, 12.622, 9.332], [-3.874, 4.192, 9.332], [-3.874, 8.407, 9.332], [-11.623, 16.837, 9.332], [0.0, 4.192, 9.332], [-9.686, 11.039, 9.332], [-5.812, 6.824, 9.332], [-5.812, 11.039, 9.332], [-1.937, 2.609, 9.332], [-1.937, 6.824, 9.332], [-9.686, 15.254, 9.332], [1.937, 2.609, 9.332], [-9.686, 10.662, 7.343], [-5.812, 6.447, 7.343], [-5.812, 10.662, 7.343], [-1.937, 2.232, 7.343], [-1.937, 6.447, 7.343], [-9.686, 14.877, 7.343], [1.937, 2.232, 7.343], [-9.684, 8.884, 7.339], [-1.935, 8.884, 7.339], [-5.81, 8.884, 7.339], [1.939, 4.669, 7.339], [-1.935, 4.669, 7.339], [-9.684, 13.099, 7.339], [-13.558, 13.099, 7.339], [-11.623, 11.06, 7.377], [-7.748, 6.845, 7.377], [-7.748, 11.06, 7.377], [0.0, 6.845, 7.377], [-3.874, 6.845, 7.377], [-11.623, 15.275, 7.377], [0.0, 2.63, 7.377], [-11.626, 12.429, 5.5], [-7.752, 8.214, 5.5], [-7.752, 12.429, 5.5], [-3.878, 3.999, 5.5], [-3.878, 8.214, 5.5], [-11.626, 16.644, 5.5], [-0.003, 3.999, 5.5], [-9.686, 11.049, 5.501], [-5.811, 6.834, 5.501], [-5.811, 11.049, 5.501], [-1.937, 2.619, 5.501], [-1.937, 6.834, 5.501], [-9.686, 15.264, 5.501], [1.937, 2.619, 5.501], [-11.286, 19.386, 17.348], [-24.444, 26.698, 17.685], [-18.203, 25.619, 17.316], [-16.841, 20.496, 17.855], [-8.37, 18.883, 17.812], [-21.761, 26.193, 17.492], [-15.682, 25.204, 17.938], [-14.122, 19.789, 17.822], [-10.126, 16.78, 17.684], [-19.495, 28.132, 17.233], [-17.618, 23.061, 17.966], [-12.08, 22.048, 17.51], [-13.126, 17.225, 17.612], [-22.669, 28.99, 17.279], [-20.343, 23.675, 17.618], [-14.874, 22.57, 17.378], [-14.237, 18.289, 20.073], [-8.474, 17.214, 19.977], [-21.968, 24.621, 19.926], [-16.075, 23.591, 20.09], [-11.334, 17.778, 19.992], [-21.005, 29.334, 19.908], [-18.982, 24.133, 20.087], [-13.251, 23.042, 19.974], [-9.439, 19.887, 20.07], [-22.903, 27.297, 19.976], [-17.082, 26.238, 20.042], [-15.202, 20.963, 20.048], [-12.312, 20.408, 20.017], [-10.397, 15.102, 20.052], [-20.007, 26.697, 19.947], [-18.053, 21.506, 20.231], [-11.651, 16.184, 22.424], [-21.337, 27.775, 22.424], [-19.4, 22.506, 22.424], [-13.588, 21.452, 22.424], [-10.683, 20.926, 22.424], [-24.243, 28.302, 22.424], [-18.431, 27.248, 22.424], [-16.494, 21.979, 22.424], [-12.62, 18.818, 22.424], [-22.306, 30.409, 22.424], [-20.368, 25.14, 22.424], [-14.557, 24.087, 22.424], [-9.714, 18.291, 22.424], [-23.274, 25.667, 22.424], [-17.463, 24.614, 22.424], [-15.526, 19.345, 22.424], [-11.006, 19.345, 24.779], [-24.566, 26.721, 24.779], [-18.754, 25.667, 24.779], [-16.817, 20.399, 24.779], [-8.1, 18.818, 24.779], [-21.66, 26.194, 24.779], [-15.848, 25.14, 24.779], [-13.911, 19.872, 24.779], [-10.037, 16.71, 24.779], [-19.723, 28.302, 24.779], [-17.786, 23.033, 24.779], [-11.974, 21.979, 24.779], [-12.943, 17.237, 24.779], [-22.629, 28.829, 24.779], [-20.691, 23.56, 24.779], [-14.88, 22.506, 24.779]]}, "structure_relaxed_by_DFT": {"cell_angstrom": [[3.874, 4.215, 0.0], [-15.497, 12.645, 0.0], [0.0, 0.0, 30.279]], "elements": ["Ti", "Ti", "Ti", "Ti", "Ti", "Ti", "Ti", "O", "O", "O", "O", "O", "O", "O", "O", "O", "O", "O", "O", "O", "O", "Pb", "Pb", "Pb", "Pb", "Pb", "Pb", "Pb", "O", "O", "O", "O", "O", "O", "O", "Ti", "Ti", "Ti", "Ti", "Ti", "Ti", "Ti", "O", "O", "O", "O", "O", "O", "O", "O", "O", "O", "O", "O", "O", "O", "Pb", "Pb", "Pb", "Pb", "Pb", "Pb", "Pb", "O", "O", "O", "O", "O", "O", "O", "Ti", "Ti", "Ti", "Ti", "Ti", "Ti", "Ti", "O", "O", "O", "O", "O", "O", "O", "O", "O", "O", "O", "O", "O", "O", "Pb", "Pb", "Pb", "Pb", "Pb", "Pb", "Pb", "O", "O", "O", "O", "O", "O", "O", "Al", "Al", "Al", "Al", "Al", "Al", "Al", "Al", "Al", "Al", "Al", "Al", "Sc", "Sc", "Sc", "Sc", "Al", "Al", "Al", "Al", "Al", "Al", "Al", "Al", "Al", "Al", "Al", "Al", "Sc", "Sc", "Sc", "Sc", "Al", "Al", "Al", "Al", "Al", "Al", "Al", "Al", "Al", "Al", "Al", "Al", "Sc", "Sc", "Sc", "Sc", "Al", "Al", "Al", "Al", "Al", "Al", "Al", "Al", "Al", "Al", "Al", "Al", "Sc", "Sc", "Sc", "Sc"], "positions_angstrom": [[-9.744, 10.588, 15.052], [-5.711, 6.403, 15.243], [-6.047, 10.377, 15.063], [-1.873, 2.112, 15.143], [-1.728, 6.843, 15.12], [-9.68, 15.278, 15.154], [2.054, 2.297, 15.046], [-9.826, 8.913, 15.631], [-2.048, 8.819, 14.953], [-6.237, 8.576, 15.403], [2.034, 4.554, 15.398], [-1.595, 5.196, 16.057], [-9.75, 13.621, 16.061], [-13.561, 13.126, 14.806], [-11.484, 11.34, 15.294], [-8.174, 6.574, 15.414], [-7.903, 11.056, 15.363], [0.144, 6.948, 14.976], [-3.842, 6.491, 15.292], [-11.576, 15.196, 14.848], [0.033, 2.57, 15.414], [-11.632, 12.76, 13.196], [-7.848, 8.206, 13.308], [-7.803, 12.639, 13.078], [-3.79, 4.329, 13.164], [-3.789, 8.436, 13.182], [0.035, 0.102, 13.18], [0.007, 4.228, 13.168], [-9.671, 11.061, 13.195], [-5.91, 6.834, 13.27], [-5.963, 10.969, 13.224], [-1.766, 2.632, 13.235], [-2.001, 6.795, 13.196], [-9.466, 15.181, 13.217], [1.805, 2.734, 13.182], [-9.714, 10.684, 11.235], [-5.826, 6.511, 11.292], [-5.854, 10.64, 11.233], [-1.923, 2.291, 11.256], [-1.921, 6.497, 11.259], [-9.651, 14.926, 11.278], [1.947, 2.304, 11.254], [-9.763, 8.907, 11.31], [-1.982, 8.931, 11.353], [-5.872, 8.87, 11.255], [1.917, 4.732, 11.261], [-1.902, 4.714, 11.274], [-9.591, 13.146, 11.266], [-13.548, 13.162, 11.349], [-11.593, 11.102, 11.22], [-7.806, 6.806, 11.313], [-7.77, 11.062, 11.253], [0.014, 6.886, 11.324], [-3.897, 6.828, 11.285], [-11.602, 15.269, 11.336], [0.006, 2.668, 11.223], [-11.623, 12.622, 9.332], [-7.749, 8.407, 9.332], [-7.749, 12.622, 9.332], [-3.874, 4.192, 9.332], [-3.874, 8.407, 9.332], [-11.623, 16.837, 9.332], [0.0, 4.192, 9.332], [-9.686, 11.039, 9.332], [-5.812, 6.824, 9.332], [-5.812, 11.039, 9.332], [-1.937, 2.609, 9.332], [-1.937, 6.824, 9.332], [-9.686, 15.254, 9.332], [1.937, 2.609, 9.332], [-9.686, 10.662, 7.343], [-5.812, 6.447, 7.343], [-5.812, 10.662, 7.343], [-1.937, 2.232, 7.343], [-1.937, 6.447, 7.343], [-9.686, 14.877, 7.343], [1.937, 2.232, 7.343], [-9.684, 8.884, 7.339], [-1.935, 8.884, 7.339], [-5.81, 8.884, 7.339], [1.939, 4.669, 7.339], [-1.935, 4.669, 7.339], [-9.684, 13.099, 7.339], [-13.558, 13.099, 7.339], [-11.623, 11.06, 7.377], [-7.748, 6.845, 7.377], [-7.748, 11.06, 7.377], [0.0, 6.845, 7.377], [-3.874, 6.845, 7.377], [-11.623, 15.275, 7.377], [0.0, 2.63, 7.377], [-11.626, 12.429, 5.5], [-7.752, 8.214, 5.5], [-7.752, 12.429, 5.5], [-3.878, 3.999, 5.5], [-3.878, 8.214, 5.5], [-11.626, 16.644, 5.5], [-0.003, 3.999, 5.5], [-9.686, 11.049, 5.501], [-5.811, 6.834, 5.501], [-5.811, 11.049, 5.501], [-1.937, 2.619, 5.501], [-1.937, 6.834, 5.501], [-9.686, 15.264, 5.501], [1.937, 2.619, 5.501], [-11.299, 19.293, 17.294], [-24.461, 26.688, 17.655], [-18.172, 25.649, 17.341], [-16.835, 20.489, 17.775], [-8.43, 18.813, 17.784], [-21.762, 26.18, 17.497], [-15.64, 25.198, 17.876], [-14.144, 19.734, 17.786], [-10.163, 16.689, 17.649], [-19.505, 28.136, 17.256], [-17.579, 23.083, 17.931], [-12.095, 21.985, 17.509], [-13.144, 17.151, 17.579], [-22.67, 28.945, 17.274], [-20.293, 23.678, 17.539], [-14.886, 22.541, 17.338], [-14.216, 18.257, 20.047], [-8.492, 17.164, 19.946], [-21.918, 24.595, 19.882], [-16.041, 23.571, 20.053], [-11.32, 17.727, 19.981], [-20.981, 29.304, 19.86], [-18.965, 24.106, 20.048], [-13.22, 23.026, 19.935], [-9.435, 19.846, 20.04], [-22.892, 27.279, 19.931], [-17.044, 26.221, 20.005], [-15.171, 20.936, 20.013], [-12.284, 20.365, 19.929], [-10.412, 15.05, 20.02], [-19.97, 26.669, 19.866], [-18.022, 21.485, 20.168], [-11.625, 16.157, 22.374], [-21.311, 27.749, 22.374], [-19.373, 22.48, 22.374], [-13.562, 21.426, 22.374], [-10.656, 20.899, 22.374], [-24.216, 28.275, 22.374], [-18.405, 27.222, 22.374], [-16.468, 21.953, 22.374], [-12.593, 18.792, 22.374], [-22.279, 30.383, 22.374], [-20.342, 25.114, 22.374], [-14.53, 24.06, 22.374], [-9.688, 18.265, 22.374], [-23.248, 25.641, 22.374], [-17.436, 24.587, 22.374], [-15.499, 19.319, 22.374], [-10.979, 19.319, 24.73], [-24.539, 26.695, 24.73], [-18.728, 25.641, 24.73], [-16.79, 20.372, 24.73], [-8.073, 18.792, 24.73], [-21.634, 26.168, 24.73], [-15.822, 25.114, 24.73], [-13.885, 19.846, 24.73], [-10.01, 16.684, 24.73], [-19.696, 28.275, 24.73], [-17.759, 23.007, 24.73], [-11.948, 21.953, 24.73], [-12.916, 17.211, 24.73], [-22.602, 28.802, 24.73], [-20.665, 23.534, 24.73], [-14.853, 22.48, 24.73]]}, "notes_on_the_results": {"warnings": ["The ceramic's top, from which the height is taken, is at its highest O, and 0.84 Å above the bare face's. Of the atoms in its outer 1 Å, 8 of 14 O have risen by 0.15 to 0.99 Å, 4 of 7 Ti have risen by 0.10 to 0.23 Å and 4 of 14 O have sunk by 0.12 to 0.37 Å. The rest have kept their heights within 0.1 Å.", "By PET-MAD's energies of known phases, these two would react, by 0.58 eV an atom. This is their contact before any new phase has grown."]}, "run_times": ["search of a film's placings with PET-MAD (169 atoms): 172 s on 16 vCPUs (Intel Xeon).", "r²SCAN+rVV10 relaxation of a slab, 5 runs (64 to 169 atoms): 130 to 2,122 s each on 16 vCPUs (Intel Xeon).", "r²SCAN+rVV10 levels of a slab (169 atoms): 129 s on 16 vCPUs (Intel Xeon)."]}